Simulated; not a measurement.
{"formula": "Sc2HfSe4", "space_group": "C2/m", "property": "Bader charges", "method": {"name": "r²SCAN, with Bader's analysis of the density", "program": "our DFT code", "known_error": "In our tests on over 100 crystals, our DFT code's and VASP's mean charges of an element differed by 0.01 e in the median, and by about 0.3 e at most, in perchlorates, where our DFT code's match a calculation with all the electrons."}, "notes": ["Sites are numbered by element in the order of the structure's list, and are given only where an element's atoms differ by 0.05 e or more.", "A Bader charge is not an oxidation state: in a salt it's usually smaller, and in an alloy it also counts how the atoms share the space.", "Our own script averages the atoms' charges, and gives any maximum of the density on a bond between two like atoms of a non-metal or metalloid to those atoms.", "Electrons between the atoms, as in an electride, count as an atom's unless the density has a maximum there.", "The values leave out spin–orbit coupling."], "structure": {"cell": {"a": 14.049, "b": 3.853, "c": 6.77, "beta": 118.56}, "sites": [["Sc", "4i", 0.2549, 0, 0.236], ["Hf", "2a", 0, 0, 0], ["Se", "4i", 0.1192, 0, 0.7898], ["Se", "4i", 0.3728, 0, 0.7095]], "relaxed_in": "r²SCAN", "starting_structure": "a calculated one from the Alexandria database"}, "values": {"mean_charges_e": {"Sc": 1.67, "Hf": 1.73, "Se": -1.27}, "charges_of_unlike_sites_e": {"Se1": -1.24, "Se2": -1.3}, "mean_basin_volumes_Å3": {"Sc": 11.1, "Hf": 14.6, "Se": 31.0}}, "ground_state": {"method": "r²SCAN", "program": "our DFT code", "energy_above_hull_meV_per_atom": 52, "magnetic_order": "none"}, "run_times": {"this_property": ["Our DFT code, r²SCAN single point with Bader charges (7 atoms, 540 k-points): 53 s on 4 vCPUs (Intel Xeon)."]}}